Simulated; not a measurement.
{"formula": "K3(SeO4)F", "space_group": "I4/mcm", "property": "point defect", "of": {"defect": "Sm on K's site", "site": ["K", "8h", 0.1875, 0.6875, 0]}, "method": {"name": "r²SCAN supercell at one k-point, searched from several starting structures in PBEsol, corrected for its size, and set against HSE06's band edges, with the 4f electrons of Sm held in the core, as many as Sm³⁺ has", "program": "VASP 6.6.1, with our DFT code for the band edges and the permittivity, and pydefect 0.10.1 for the correction", "known_error": "This sort of defect wasn't checked systematically, but donors' levels deeper than 0.1 eV were 0.4 eV from measured ones on average, and anion vacancies' 0.6 eV; any level at which the 4f shell of Sm gains or loses an electron is missing, and so is any charge that needs one; formation energies were 0.5 eV off for Schottky and Frenkel pairs, nearly all in halides, and a like calculation of neutral oxygen vacancies was 0.8 eV off."}, "notes": ["Charges from +2 to 0 were calculated, in a supercell of 72 atoms whose images lie 10.3 Å apart. There, at one mean-value k-point, away from Γ, VASP relaxed twelve defect structures with PBEsol, and then, with r²SCAN, the best at each charge that the defect held. A relaxation stops, often at its first step in the second functional, once it is predicted to gain under 4 meV more in the first or 8 meV in the second, and that gain is counted. One that runs out of steps may have up to 50 meV left. The size correction (after Kumagai and Oba) uses a static permittivity of 6.5 to 8.8 by axis. Of two sites it is on the one that is lowest at a charge of +2, by 0.51 eV in PBEsol. Its other charges were started only there, and on another site its levels may differ.", "The competing phases have Sm only as trivalent, so a real phase with another valence could raise the defect's least cost.", "The remaining notes are on the crystal's structure and ground state.", "The gap in r²SCAN is typically 20 to 30% too narrow, by our tests."], "caution": "Some of these results are doubtful; see the notes after them.", "structure": {"cell": {"a": 7.282, "c": 11.429}, "sites": [["K", "4a", 0, 0, 0.25], ["K", "8h", 0.1875, 0.6875, 0], ["Se", "4b", 0, 0.5, 0.25], ["O", "16l", 0.1286, 0.6286, 0.3356], ["F", "4c", 0, 0, 0]], "relaxed_in": "r²SCAN", "starting_structure": "a calculated one from the Materials Project"}, "values": {"host_band_gap_eV": 6.21, "stable_charges": [2, 0], "further_charges_may_be_stable": true, "transition_levels": [{"charges": "+2/0", "above_valence_band_eV": 3.95, "below_conduction_band_eV": 2.27}], "formation_energy_with_fermi_level_at_valence_band_top_eV": {"+2": -5.0, "+1": -0.85, "0": 2.9}, "formation_energy_with_fermi_level_in_mid_gap_eV": 1.22, "growth_for_these_energies": {"favours_the_defect": "most", "chemical_potentials_from_elements_at_0_K_eV": {"Sm": -7.5, "K": -2.1}, "in_equilibrium_with": ["solid SmOF from the Materials Project", "solid K₂SeO₃ (structure by analogy)"]}, "capture_of_a_carrier": {"charge_before": 0, "captures": "hole", "zero_phonon_line_eV": 3.75, "relaxation_energy_eV": 1.45, "mean_phonon_energy_meV": 49, "huang_rhys_factor": 29.8, "classical_barrier_to_nonradiative_capture_eV": 0.91, "emission_peak_if_radiative_eV": 2.3, "emission_width_at_300_K_eV": 0.73}}, "ground_state": {"method": "r²SCAN", "program": "our DFT code", "energy_above_hull_meV_per_atom": 0, "magnetic_order": "none"}, "notes_on_the_results": {"notes": ["Aligned by the mean electrostatic potential, HSE06's valence-band top lies 0.85 eV below r²SCAN's, and its conduction-band bottom 0.42 eV above r²SCAN's, whose gap is 4.94 eV with the supercell's settings. Unless it is said below, a deep level stays put while those edges move, so its depth changes by that edge's shift.", "The level (+2/0) takes more than one electron at once (negative U), and there the charge +1 lies 0.20 eV higher.", "At a charge of +2, it has 2 F at 2.27 Å and 6 O at 2.41 to 2.54 Å, where K had 2 F at 2.65 Å and 6 O at 2.67 to 3.00 Å, and 6 O atoms have moved 0.7 to 0.8 Å towards the defect's site. At a charge of 0, it has 5 O at 2.02 to 2.68 Å and 2 F at 2.32 to 2.35 Å, where K had 2 F at 2.65 Å and 6 O at 2.67 to 3.00 Å (of which 1 O is now 3.49 Å away), and lies 0.3 Å off the site, and one O atom has moved 1.1 Å towards the defect's site.", "At a charge of 0 the defect can capture a hole from the valence-band top, which frees 3.75 eV. The atoms then move, by 4.4 amu^½ Å in mass-weighted distance, and give 1.45 eV to phonons, so the emission peaks at 2.30 eV. Of that relaxation, 0.41 eV is the correction for the cell's size, mostly for the ions' polarisation beyond it. The motion and its forces are only those within the cell. By the forces that set off that motion, the phonons' mean energy is 49 meV, and so the Huang–Rhys factor is 30. That makes the band 0.62 eV wide at half its height in the cold, and 0.73 eV at 300 K. The two states' parabolas cross 0.91 eV up, which is the classical barrier to capture without light. Any error in HSE06's gap passes into these energies. This capture is at the level (+1/0), 3.75 eV above the valence-band top and 2.46 eV below the conduction-band bottom. That isn't among the levels above, since the state at a charge of +1 misses being stable by 0.20 eV where it comes nearest. In that state, with one unpaired electron and 84% of the atoms' spin on two O and one Se, it has 5 O at 2.19 to 2.60 Å and 2 F at 2.28 Å, where K had 2 F at 2.65 Å and 6 O at 2.67 to 3.00 Å (of which 1 O is now 3.32 Å away), and 4 O atoms have moved 0.7 to 0.9 Å towards the defect's site. Stiff modes rule the phonons' mean energy, so the Huang–Rhys factor is a lower bound. This isn't the light of a transition within Sm's own d or f shells, which wasn't calculated. The hole is taken from its band's edge, though by this method it first traps itself in this crystal, by 1.02 eV, which would lower the zero-phonon line by as much. In our tests in GaN, this method's emission peaks were 0.15 to 0.9 eV too low.", "The 4f electrons of Sm are held in the core, so any band edge, level or trapping that they would bring is left out. No run was made at a negative charge, since the search stops where PBEsol shows no level of the defect's own for more electrons, so such a state isn't ruled out.", "F₂ and O₂ are taken as no richer than at 1000 K and 1 bar, and all else is at 0 K. With the Fermi level less than 2.50 eV above the valence-band top its energy is below zero, so it would form until it had pushed the Fermi level back.", "Only the nearest neighbours are listed, so longer bonds may be left out. HSE06 often makes so wide a gap too narrow, by a few tenths of an eV or, in the widest, by over 2 eV, so levels may lie further from one edge or both than is given, and one just inside the true gap may be missed. The edges' error also passes into the formation energies of charged states, and of those with a shallow or localised carrier."]}, "run_times": {"this_property": ["Our DFT code, r²SCAN single point (18 atoms, 32 k-points): 11 s on 4 vCPUs (Intel Xeon).", "Our DFT code, HSE06 single point (18 atoms, 16 k-points): 21 s on 16 vCPUs (Intel Xeon).", "Our DFT code, r²SCAN single point with band energies (18 atoms, 75 k-points, bands at 4 k-points): 14 s on 4 vCPUs (Intel Xeon).", "Our DFT code, r²SCAN DFPT Γ-point phonons, permittivity and Born charges with their ground state (18 atoms, 32 k-points, further k-points of its own for the field's response): 17 s on 16 vCPUs (AMD EPYC).", "pydefect, finite-size charge corrections, 11 runs: 2 to 3 s each on 4 vCPUs, summing to 28 s.", "Its runs, timed or not, include those on the perfect crystal, and any on an element, but not those behind its hull of competing phases."]}}